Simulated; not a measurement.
{"formula": "PdAg4Au2", "space_group": "Cmmm", "property": "orbital make-up of the electronic states", "method": {"name": "r²SCAN, with Löwdin's projections of the states", "program": "our DFT code", "known_error": "In our tests on 61 crystals, our DFT code and VASP agreed within 0.05 eV on a centre and 1 point on a share nine times in ten, but another choice of orbitals often changes a share by 10 to 60% of itself, and typically moves a centre by 0.1 eV, or by 0.3 for an early metal's d and 0.7 for a metal's p."}, "notes": ["Our DFT code projects the states on free atoms' orbitals, made orthogonal by Löwdin's method, and our own script averages over energy, so counts and shares are approximate.", "A shell's centre is the mean energy of the middle 80% of its filled states, over all its element's atoms, and its marks are the means around their 10% and 90% points. Its count includes its share of the bonds, so a formally empty shell has one too.", "Energies are from the Fermi level, and states are counted down to −12 eV. A shell may have gaps between its marks, so its centre is a mean and needn't be a level. Weight in a distant band can pull a mark far out, and the centre too.", "Densities of states are of both spins, and are converged to about 5%, except beside narrow peaks and in dips. Those at the Fermi level are averaged over about 0.1 eV, so beside a steep edge they take in its tail.", "These states are calculated without spin–orbit coupling, which would split Au 5d."], "caution": "Some of these results are doubtful; see the notes after them.", "structure": {"cell": {"a": 2.859, "b": 22.087, "c": 4.005}, "sites": [["Pd", "2a", 0, 0, 0], ["Ag", "4i", 0, 0.1311, 0], ["Ag", "4j", 0, 0.4359, 0.5], ["Au", "4j", 0, 0.3038, 0.5]], "relaxed_in": "r²SCAN", "starting_structure": "a calculated one from the Alexandria database"}, "values": {"filled_shells": {"Pd 4d": {"electrons_per_atom": 9.5, "centre_eV": -2.03, "lower_mark_eV": -4.5, "upper_mark_eV": -1.0}, "Ag 4d": {"electrons_per_atom": 9.9, "centre_eV": -4.56, "lower_mark_eV": -5.9, "upper_mark_eV": -2.8}, "Au 5d": {"electrons_per_atom": 9.8, "centre_eV": -4.06, "lower_mark_eV": -5.9, "upper_mark_eV": -2.4}}, "states_at_the_fermi_level_per_eV_per_atom": 0.27, "mean_states_per_eV_per_atom_in_ranges_from_the_fermi_level": {"−1.5 to 0 eV": 0.54, "−0.3 to 0 eV": 0.27, "0 to 0.3 eV": 0.27, "0 to 1.5 eV": 0.27}, "shares_at_the_fermi_level_percent": {"Pd 4d": 15, "Ag 4d": 10, "Au 5d": 9, "the rest": 67}, "states_at_the_fermi_level_per_eV_per_atom_of_its_element": {"Pd 4d": 0.28, "Ag 4d": 0.045, "Au 5d": 0.085}}, "ground_state": {"method": "r²SCAN", "program": "our DFT code", "energy_above_hull_meV_per_atom": 89, "magnetic_order": "none"}, "notes_on_the_results": {"notes": ["Within 1.5 eV of the Fermi level the density of states, per eV and atom and averaged over about 0.1 eV, is highest (0.99) at −1.20 eV. Within 1.5 eV of the Fermi level it is lowest (0.25) at +0.60 eV.", "The rest of the states lies in shells that aren't named, such as most elements' outer s, or in no orbital, as between the atoms. At the Fermi level it is so large that the named shells are a poor description. Most metals' empty p shells aren't projected on, so their neighbours' counts and shares take in part of that weight."]}, "run_times": {"this_property": ["Our DFT code, r²SCAN single point with density of states (7 atoms, 1,296 k-points, 8,464-point k-mesh for the density of states): 73 s on 16 vCPUs (Intel Xeon)."]}}